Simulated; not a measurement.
{"material": "amorphous Hf₂Ta₂O₉ on monolayer MoS₂", "family": "amorphous insulators on monolayer channels", "design": {"channel": "MoS2", "host": "Ta", "guest": "Hf", "share": 0.5, "nitrogen": 0}, "what": "one periodic stack of amorphous Hf₂Ta₂O₉ and monolayer MoS₂, with two interfaces", "formula": "Hf16Mo12Ta16H8O76S24", "method": "A stack is periodic, with one perfect trigonal prismatic sheet of 12 formula units between the two faces of a film of the insulator. The film was melted and quenched alone by the learned potential PET-MAD, with every mass set to 25 u, and four hydrogens on each face, which extra anions balance (two H₂O in an oxide). Restraints kept it within 21 Å, the anions apart, and each hydrogen on an anion near its face. That potential, with D3's dispersion, laid the sheet on the film and set the stack's height. Then r²SCAN+rVV10 relaxed its atoms for up to about eight steps at Γ, and r²SCAN at one other k-point lined up the sheet and the film's middle by the potentials at their atoms. The insulator's edges are medians over 6 cells of the glass alone, which PET-MAD quenched and r²SCAN relaxed. They are from PBE0 with 1/ε∞ of exact exchange, in one snapshot of PET-MAD's zero-point and 300 K vibrations. The sheet is cut from the 2H crystal, as r²SCAN+rVV10 relaxes that. Its edges are the free sheet's in HSE06, each moved as spin–orbit coupling moves r²SCAN's. The code is our DFT code, but for the crystal, the spin–orbit shifts and the glass's ε∞, which are VASP's.", "check_against_measurements": {"summary": "This method failed its check, against 20 barriers for holes by photoemission on MoS₂ and WS₂ of one or more layers. A change of insulator was 1.31 eV off (root mean square), where 0.5 was allowed and predicting no change gives 1.28. The values were 1.0 eV off, and the worst, one each of TiO₂ and ZnO, 2.5 eV. Three changes of channel on silica were 0.95 eV off, against 0.57. Six conduction edges by internal photoemission were from 0.4 eV too low to 1.4 eV too high. These figures are from before hydrogen was tethered to the anions in the melt. The channel's gap, which the barrier for electrons subtracts, is unchecked, as are the density, the permittivity and the bonds.", "properties": {}}, "caveats": ["The barriers rest on the dipoles of the film's faces, which the potential and the assumed amount of hydrogen set, and the standard errors leave that out. The potential feels no long-range field, and nothing keeps a film unpolarised. So a stack's barriers are for the film's middle, between faces whose own can differ by 2 eV. An insulator that is grown on a sheet may meet it quite differently, and its screening of the sheet's gap isn't included.", "A stack has a gap if r²SCAN gives it over 0.3 eV at its one k-point. The others are averaged in, and the mean is unsound if they are the majority.", "By our own rule, a cell is partly crystallised if its cations' strongest Bragg peak is over half a perfect crystal's. Glassy ones have 0.15 to 0.4 of it, and some lie between.", "The hybrid's gaps of these glasses can miss those of real films by about 2 eV either way. Silica's is 9.9 eV against a measured 8.9 (Afanas'ev and Stesmans, 2000).", "The quick quench leaves defects in some films, such as molecules of water, or silicon with under four anions."], "against_photoemission": "This very pair wasn't compared. In the check's Hf₀.₆₄Al₀.₃₆O₁.₈₂ on multilayer MoS₂, the barrier for holes is 0.34 eV below one group's measured value. In the check's HfO₂ on multilayer MoS₂, the barrier for holes is 0.19 eV above the median of 2 series of measurements (whose values span 0.2 eV). This design may miss by another amount.", "this_stack": {"electron_barrier_ev": 1.462, "hole_barrier_ev": 2.329, "r2scan_gap_at_one_k_point_ev": 2.138}, "mean_of_all_stacks": {"electron_barrier_ev": 1.535, "hole_barrier_ev": 2.255, "percent_with_a_gap": 100.0}, "partly_crystallised": false, "strongest_bragg_peak_of_the_cations": 0.355, "closest_pair_across_without_hydrogen": {"atoms": "S–O", "angstrom": 3.09}, "hydrogens_on_no_anion": 0, "oxygens_with_two_or_more_hydrogens": 0, "quench_ps": 15.0, "structure_from_learned_potential": {"lattice_angstrom": [[11.0, 0.0, 0.0], [-5.5, 9.526, 0.0], [0.0, 0.0, 25.797]], "sites_fractional": [["Mo", 0.1665, 0.6769, 0.0639], ["S", 0.8355, 0.3444, 0.0056], ["S", 0.8357, 0.3469, 0.1261], ["Mo", 0.3345, 0.0114, 0.0652], ["S", 0.0004, 0.6778, 0.0041], ["S", 0.0017, 0.6782, 0.125], ["Mo", 0.1698, 0.1788, 0.0662], ["S", 0.8352, 0.8462, 0.0051], ["S", 0.8356, 0.8439, 0.1258], ["Mo", 0.3353, 0.5112, 0.0652], ["S", 0.0038, 0.1796, 0.0068], ["S", 0.0035, 0.1796, 0.1267], ["Mo", 0.5018, 0.8445, 0.0656], ["S", 0.1684, 0.5101, 0.0045], ["S", 0.17, 0.5147, 0.125], ["Mo", 0.5023, 0.3453, 0.0655], ["S", 0.1691, 0.013, 0.005], ["S", 0.1681, 0.0107, 0.1256], ["Mo", 0.6689, 0.678, 0.0653], ["S", 0.3354, 0.3439, 0.0054], ["S", 0.3364, 0.3459, 0.1261], ["Mo", 0.8365, 0.0121, 0.0664], ["S", 0.5025, 0.6785, 0.0051], ["S", 0.5021, 0.678, 0.1256], ["Mo", 0.6687, 0.1785, 0.0662], ["S", 0.3354, 0.8451, 0.0048], ["S", 0.3305, 0.8417, 0.1243], ["Mo", 0.8348, 0.5122, 0.065], ["S", 0.503, 0.1786, 0.0053], ["S", 0.5008, 0.178, 0.1259], ["Mo", 0.0019, 0.8446, 0.0649], ["S", 0.6681, 0.5117, 0.0048], ["S", 0.6691, 0.5122, 0.1254], ["Mo", 0.0031, 0.3459, 0.0661], ["S", 0.671, 0.0133, 0.0064], ["S", 0.6682, 0.0113, 0.1263], ["O", 0.108, 0.3851, 0.8562], ["O", 0.3128, 0.1639, 0.6967], ["Ta", 0.9094, 0.0189, 0.7278], ["O", 0.6081, 0.7978, 0.2792], ["O", 0.6994, 0.4865, 0.3364], ["O", 0.2471, 0.2606, 0.2894], ["O", 0.4803, 0.4309, 0.6958], ["O", 0.3066, 0.7191, 0.3038], ["O", 0.0866, 0.6909, 0.5099], ["Ta", 0.9061, 0.9636, 0.8531], ["Ta", 0.3416, 0.8972, 0.3976], ["Ta", 0.6116, 0.6165, 0.8284], ["O", 0.1453, 0.4335, 0.2362], ["O", 0.4675, 0.0661, 0.69], ["O", 0.617, 0.6917, 0.3659], ["O", 0.646, 0.2856, 0.7536], ["Ta", 0.3176, 0.1609, 0.5594], ["O", 0.8498, 0.4219, 0.6011], ["Hf", 0.8838, 0.594, 0.642], ["O", 0.9583, 0.766, 0.5925], ["Hf", 0.2526, 0.3194, 0.6819], ["Ta", 0.6855, 0.2468, 0.5867], ["O", 0.9739, 0.5039, 0.705], ["O", 0.9885, 0.9533, 0.7855], ["O", 0.0264, 0.586, 0.3557], ["O", 0.2161, 0.4847, 0.6633], ["Ta", 0.265, 0.9378, 0.6766], ["O", 0.7334, 0.7976, 0.8646], ["O", 0.0254, 0.9724, 0.3321], ["O", 0.1863, 0.9206, 0.7414], ["Hf", 0.2617, 0.851, 0.2597], ["Ta", 0.1733, 0.6094, 0.6955], ["O", 0.2852, 0.9381, 0.3327], ["O", 0.6569, 0.0842, 0.6182], ["O", 0.2252, 0.6093, 0.763], ["O", 0.1654, 0.0107, 0.5186], ["O", 0.4192, 0.2192, 0.3404], ["O", 0.107, 0.7372, 0.6614], ["O", 0.6158, 0.0976, 0.8463], ["Hf", 0.4383, 0.4087, 0.3156], ["Ta", 0.7915, 0.3378, 0.4517], ["Hf", 0.7346, 0.1611, 0.78], ["Hf", 0.5685, 0.9434, 0.6815], ["O", 0.0814, 0.6682, 0.2569], ["O", 0.3437, 0.5284, 0.3272], ["O", 0.6037, 0.6661, 0.7628], ["O", 0.8806, 0.3459, 0.8012], ["Hf", 0.2735, 0.4882, 0.8114], ["O", 0.3451, 0.8098, 0.6807], ["O", 0.5477, 0.9482, 0.7664], ["O", 0.2808, 0.7124, 0.4227], ["Hf", 0.0721, 0.6218, 0.4351], ["O", 0.8298, 0.8533, 0.6947], ["O", 0.7644, 0.2073, 0.3984], ["Ta", 0.5129, 0.2725, 0.7022], ["Hf", 0.1359, 0.5103, 0.3026], ["O", 0.0025, 0.6649, 0.8053], ["O", 0.4451, 0.9262, 0.2277], ["O", 0.2983, 0.8816, 0.8385], ["O", 0.4242, 0.0632, 0.4353], ["O", 0.056, 0.1469, 0.6884], ["O", 0.7165, 0.5304, 0.8216], ["Ta", 0.4648, 0.8803, 0.8343], ["Ta", 0.0325, 0.819, 0.5287], ["Hf", 0.8487, 0.4999, 0.7717], ["Hf", 0.6462, 0.6511, 0.6832], ["Ta", 0.2222, 0.0907, 0.3143], ["O", 0.5038, 0.8916, 0.3705], ["O", 0.8628, 0.7517, 0.3781], ["O", 0.5316, 0.8989, 0.9049], ["Hf", 0.8982, 0.5888, 0.3], ["O", 0.3551, 0.2576, 0.4904], ["O", 0.0519, 0.3297, 0.3465], ["O", 0.8416, 0.7213, 0.2687], ["O", 0.039, 0.9166, 0.8756], ["O", 0.8485, 0.5412, 0.4417], ["O", 0.8229, 0.0322, 0.3191], ["O", 0.7871, 0.5799, 0.7128], ["Hf", 0.0176, 0.9316, 0.4147], ["O", 0.9081, 0.8175, 0.4795], ["O", 0.9489, 0.1168, 0.8962], ["O", 0.9427, 0.0708, 0.4193], ["O", 0.5669, 0.7729, 0.663], ["O", 0.5043, 0.1986, 0.558], ["O", 0.2595, 0.0054, 0.6094], ["Ta", 0.4804, 0.7323, 0.3317], ["O", 0.2137, 0.1111, 0.3992], ["O", 0.7455, 0.2472, 0.5151], ["O", 0.6156, 0.3399, 0.436], ["O", 0.9878, 0.4153, 0.4516], ["Hf", 0.7988, 0.8306, 0.3164], ["O", 0.8459, 0.0586, 0.7996], ["O", 0.6128, 0.3136, 0.6431], ["Hf", 0.1154, 0.861, 0.8126], ["O", 0.2874, 0.2745, 0.6025], ["O", 0.8952, 0.4088, 0.2784], ["O", 0.4322, 0.699, 0.8329], ["O", 0.7118, 0.5998, 0.6223], ["O", 0.4334, 0.4702, 0.8454], ["O", 0.7734, 0.0822, 0.7107], ["O", 0.4666, 0.4282, 0.3986], ["O", 0.5338, 0.4865, 0.2508], ["O", 0.2165, 0.0068, 0.2506], ["Ta", 0.9002, 0.1656, 0.3701], ["O", 0.1409, 0.8403, 0.4204], ["Ta", 0.407, 0.2367, 0.4242], ["O", 0.2413, 0.3591, 0.7558], ["Hf", 0.6885, 0.555, 0.4026], ["H", 0.6225, 0.5655, 0.2409], ["H", 0.5132, 0.8958, 0.2276], ["H", 0.8875, 0.3754, 0.2433], ["H", 0.1793, 0.3685, 0.2325], ["H", 0.0106, 0.2172, 0.8871], ["H", 0.6481, 0.1219, 0.8816], ["H", 0.5131, 0.8147, 0.9231], ["H", 0.0221, 0.3752, 0.84]]}, "structure_after_r2scan": {"lattice_angstrom": [[11.0, 0.0, 0.0], [-5.5, 9.526, 0.0], [0.0, 0.0, 25.797]], "sites_fractional": [["Mo", 0.1469, 0.7277, 0.0727], ["S", 0.814, 0.3943, 0.0123], ["S", 0.814, 0.395, 0.1334], ["Mo", 0.3137, 0.0613, 0.0734], ["S", 0.9809, 0.7282, 0.012], ["S", 0.9804, 0.7279, 0.1334], ["Mo", 0.1474, 0.2278, 0.073], ["S", 0.8143, 0.8946, 0.0119], ["S", 0.8138, 0.8946, 0.1332], ["Mo", 0.3134, 0.5607, 0.073], ["S", 0.9814, 0.2285, 0.0123], ["S", 0.9804, 0.2277, 0.1334], ["Mo", 0.4808, 0.8947, 0.0731], ["S", 0.1473, 0.5612, 0.0122], ["S", 0.147, 0.5616, 0.1333], ["Mo", 0.4809, 0.3946, 0.0729], ["S", 0.1479, 0.0615, 0.0125], ["S", 0.1466, 0.0609, 0.1337], ["Mo", 0.6477, 0.7279, 0.0724], ["S", 0.314, 0.3944, 0.0125], ["S", 0.3144, 0.3944, 0.1337], ["Mo", 0.8142, 0.0615, 0.0724], ["S", 0.4798, 0.7274, 0.0125], ["S", 0.4811, 0.7273, 0.1332], ["Mo", 0.6472, 0.2278, 0.0729], ["S", 0.314, 0.8951, 0.0127], ["S", 0.3131, 0.8934, 0.1338], ["Mo", 0.8142, 0.5616, 0.0726], ["S", 0.4801, 0.2274, 0.0126], ["S", 0.481, 0.2282, 0.1338], ["Mo", 0.9808, 0.8946, 0.0727], ["S", 0.6472, 0.5608, 0.012], ["S", 0.6481, 0.5621, 0.133], ["Mo", 0.9809, 0.3948, 0.0728], ["S", 0.6469, 0.0613, 0.0121], ["S", 0.6484, 0.0618, 0.1331], ["O", 0.0733, 0.3503, 0.8437], ["O", 0.2739, 0.1158, 0.6786], ["Ta", 0.8716, 0.9802, 0.7182], ["O", 0.6659, 0.812, 0.2882], ["O", 0.7482, 0.5017, 0.3454], ["O", 0.3201, 0.2802, 0.2964], ["O", 0.4434, 0.3813, 0.6827], ["O", 0.3639, 0.7381, 0.322], ["O", 0.114, 0.6988, 0.5192], ["Ta", 0.872, 0.9281, 0.8436], ["Ta", 0.397, 0.9033, 0.4054], ["Ta", 0.573, 0.5776, 0.8191], ["O", 0.2178, 0.4854, 0.2435], ["O", 0.4274, 0.0231, 0.6707], ["O", 0.6948, 0.7258, 0.3773], ["O", 0.5946, 0.2344, 0.7456], ["Ta", 0.2982, 0.142, 0.5464], ["O", 0.8211, 0.3927, 0.5847], ["Hf", 0.8379, 0.5486, 0.6304], ["O", 0.9085, 0.7229, 0.5828], ["Hf", 0.2166, 0.2777, 0.6714], ["Ta", 0.6622, 0.2041, 0.5771], ["O", 0.9337, 0.4672, 0.6933], ["O", 0.9525, 0.9159, 0.775], ["O", 0.0934, 0.5958, 0.3686], ["O", 0.1749, 0.4395, 0.6527], ["Ta", 0.2208, 0.8963, 0.6623], ["O", 0.6978, 0.7626, 0.8524], ["O", 0.0861, 0.987, 0.3359], ["O", 0.1469, 0.8777, 0.7276], ["Hf", 0.323, 0.8625, 0.2696], ["Ta", 0.134, 0.5681, 0.6831], ["O", 0.3512, 0.96, 0.3408], ["O", 0.635, 0.0439, 0.6101], ["O", 0.1839, 0.5645, 0.7504], ["O", 0.1475, 0.0092, 0.5012], ["O", 0.4861, 0.2361, 0.3492], ["O", 0.0676, 0.6971, 0.6474], ["O", 0.5929, 0.0527, 0.8398], ["Hf", 0.5127, 0.4293, 0.3224], ["Ta", 0.8401, 0.3364, 0.4575], ["Hf", 0.6977, 0.1219, 0.7711], ["Hf", 0.5303, 0.9025, 0.6722], ["O", 0.1374, 0.6924, 0.2714], ["O", 0.4173, 0.5491, 0.3352], ["O", 0.5502, 0.6114, 0.7527], ["O", 0.8419, 0.3102, 0.7889], ["Hf", 0.2401, 0.4516, 0.8001], ["O", 0.3038, 0.7701, 0.6699], ["O", 0.507, 0.9154, 0.7567], ["O", 0.3383, 0.7236, 0.4369], ["Hf", 0.1285, 0.6264, 0.4468], ["O", 0.7856, 0.8123, 0.6861], ["O", 0.8295, 0.2303, 0.3991], ["Ta", 0.4783, 0.2249, 0.6892], ["Hf", 0.1977, 0.5275, 0.3153], ["O", 0.9653, 0.629, 0.7934], ["O", 0.4923, 0.9036, 0.2325], ["O", 0.2616, 0.8502, 0.8262], ["O", 0.4751, 0.0735, 0.4411], ["O", 0.0198, 0.1072, 0.6788], ["O", 0.6775, 0.4911, 0.8115], ["Ta", 0.4262, 0.8457, 0.8261], ["Ta", 0.0403, 0.8112, 0.5337], ["Hf", 0.8103, 0.4646, 0.7611], ["Hf", 0.6043, 0.6075, 0.6735], ["Ta", 0.2848, 0.1057, 0.3203], ["O", 0.5679, 0.9075, 0.3827], ["O", 0.9377, 0.7521, 0.3749], ["O", 0.4758, 0.8607, 0.899], ["Hf", 0.9585, 0.6146, 0.3155], ["O", 0.3795, 0.2634, 0.489], ["O", 0.124, 0.3409, 0.3547], ["O", 0.8917, 0.7294, 0.274], ["O", 0.0048, 0.8795, 0.8642], ["O", 0.9042, 0.5397, 0.4431], ["O", 0.8891, 0.0549, 0.3171], ["O", 0.7493, 0.546, 0.703], ["Hf", 0.0765, 0.9398, 0.4204], ["O", 0.9277, 0.7867, 0.4734], ["O", 0.9099, 0.0748, 0.8898], ["O", 0.9836, 0.0662, 0.4185], ["O", 0.5226, 0.7289, 0.6549], ["O", 0.4736, 0.1483, 0.5573], ["O", 0.1926, 0.9477, 0.5899], ["Ta", 0.5467, 0.7497, 0.3432], ["O", 0.2709, 0.1195, 0.4024], ["O", 0.7472, 0.2041, 0.5114], ["O", 0.6665, 0.3539, 0.4495], ["O", 0.0333, 0.4181, 0.4695], ["Hf", 0.8631, 0.8487, 0.3206], ["O", 0.8184, 0.0281, 0.7899], ["O", 0.6121, 0.2838, 0.6392], ["Hf", 0.0781, 0.8251, 0.8006], ["O", 0.2566, 0.2428, 0.5912], ["O", 0.9632, 0.4304, 0.2945], ["O", 0.3917, 0.665, 0.8215], ["O", 0.6634, 0.552, 0.612], ["O", 0.3964, 0.4374, 0.8394], ["O", 0.7339, 0.0413, 0.7026], ["O", 0.5307, 0.4481, 0.4057], ["O", 0.5981, 0.505, 0.2561], ["O", 0.2871, 0.0232, 0.257], ["Ta", 0.9598, 0.1778, 0.3711], ["O", 0.1953, 0.8436, 0.4259], ["Ta", 0.4689, 0.2518, 0.4267], ["O", 0.2165, 0.3209, 0.7455], ["Hf", 0.7544, 0.5798, 0.4139], ["H", 0.6906, 0.5786, 0.2464], ["H", 0.565, 0.8793, 0.2347], ["H", 0.9532, 0.4015, 0.2587], ["H", 0.26, 0.4307, 0.2331], ["H", 0.9691, 0.1752, 0.8819], ["H", 0.6213, 0.0665, 0.8758], ["H", 0.4445, 0.7793, 0.9209], ["H", 0.9862, 0.3387, 0.8283]]}, "definitions": "The barrier for holes is the channel's valence edge less the insulator's, and that for electrons is the insulator's conduction edge less the channel's. By our own rule, the glass's valence edge passes over one filled level for every 20 anions, which in oxides usually puts it 0.2 to 0.7 eV under the highest, and with nitrogen can put it further. Its conduction edge passes over up to as many empty levels that are spread over fewer than ten atoms.", "run_times": ["r²SCAN and HSE06 on the channel in our DFT code, 2 runs (3 to 12 atoms): 8 to 30 s each on 16 vCPUs (AMD EPYC, Intel Xeon).", "melt, quench and vibrations of the glass with PET-MAD, 6 runs (104 atoms): 1,534 to 1,599 s each on 4 vCPUs (AMD EPYC).", "r²SCAN relaxation of the glass in our DFT code, 6 runs (104 atoms): 231 to 659 s each on 16 vCPUs (AMD EPYC, Intel Xeon).", "levels of the glass in our DFT code, once with HSE06 and twice with dielectric-dependent PBE0, 6 runs (104 atoms): 315 to 992 s each on 16 vCPUs (AMD EPYC, Intel Xeon).", "melt and quench of the film with PET-MAD, 16 runs (116 atoms): 1,601 to 2,113 s each on 4 vCPUs (AMD EPYC).", "relaxation of the sheet on the film with PET-MAD and D3, 16 runs (152 atoms): 332 to 629 s each on 4 vCPUs (AMD EPYC).", "r²SCAN+rVV10 relaxation of the stack in our DFT code, 16 runs (152 atoms): 73 to 117 s each on 16 vCPUs (AMD EPYC)."]}